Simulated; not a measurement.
{"formula": "Zn", "space_group": "P6_3/mmc", "property": "the optical frequencies, with the atoms that move in each", "method": {"name": "lattice dynamics at Γ, starting from the crystal as relaxed in vdW-DF-cx", "program": "VASP 6.6.1", "run_in": "vdW-DF-cx", "as_run": ["VASP calculated the vibrations at Γ from displacements in vdW-DF-cx, for the relaxed crystal."], "in_general": "The harmonic frequencies at the zone centre of the primitive cell are calculated in the ground state's own method and magnetic order, for a metal or an insulator. They leave out the longitudinal shift, anharmonicity and the rest of the zone, so they can't show that a crystal is stable. Against 15 or more crystals' measurements, r²SCAN's and HSE06's highest frequency was typically 2 or 3% off, more if soft. Our DFT code gives the force constants, or VASP the forces on displaced atoms, from which our own scripts take them. The scripts impose the crystal's symmetry and the acoustic sum rule, and find the modes."}, "notes": ["VASP calculated the vibrations at Γ from displacements in vdW-DF-cx, for the relaxed crystal."], "structure": {"cell": {"a": 2.603, "c": 4.92}, "sites": [["Zn", "2c", "1/3", "2/3", 0.25]], "relaxed_in": "vdW-DF-cx", "starting_structure": "a measured one from the Crystallography Open Database"}, "values": {"lowest_optical_vibration_at_Γ_in_cm⁻¹": 69, "highest_vibration_at_Γ_without_the_longitudinal_shift_in_cm⁻¹": 144}, "notes_on_the_results": {"notes": ["Optical vibrations at Γ in cm⁻¹: 69 (×2), 144.", "The root mean square of all the frequencies at Γ, with the three acoustic ones as zero, is 71 cm⁻¹."]}, "run_times": {"this_calculation": ["VASP, vdW-DF-cx forces in one displaced cell for Γ phonons, 2 runs (2 atoms, 8,750 k-points): 88 s to 1.9 min each on 16 vCPUs."]}}